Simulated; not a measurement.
{"material": "amorphous SiO₂/largely crystalline HfO₂ with an oxide layer of 75% Sm and 25% Al", "family": "dipole layers between amorphous silica and largely crystalline hafnia", "design": {"dopant": "Sm", "codopant": "Al", "share": 25}, "added_cations_1e14_per_cm2": {"Al": 1.81, "Sm": 5.44}, "method": "Learned potentials made this structure. NEP89 quenched the two films, and PET-MAD relaxed them, and then, with every mass set to 25 u, melted the middle of the stack at 5000 K, held it at 3200 K for 4.5 ps, cooled it to 1400 K in 9 ps and then to 100 K, and relaxed it. r²SCAN in our DFT code at 500 eV (PAW, Γ point, dipole correction) then relaxed it for up to 12 steps, towards 0.12 eV/Å. Atoms tagged 0 stayed where the potentials put them, and those tagged 2 moved as one body. The undoped stacks' and crystalline oxides' values were calculated beforehand in our DFT code, with the same PAW files. A threshold shift is the vacuum step of a blank, which is the same stack with a layer of HfO₂, less this stack's. The learned potential is poor for open 4f shells, so it melted Y in place of Sm, and only the DFT relaxation tells the two apart. There Sm is trivalent, with its 4f electrons held in the core, so their levels are left out of the gap.", "check_against_measurements": "This method missed its check: for six elements, differences between mean shifts were 0.32 V off, where 0.25 was allowed and predicting no change gives 0.44. That supports a large change's direction, and not its size. The other quantities are unchecked. Measured with Al alone, in other stacks: +40 mV for each 10¹⁴/cm² (Suarez-Segovia et al., IEEE Electron Device Letters), and +0.12 V for 0.56 nm of its oxide (Zheng et al., IEEE Transactions on Electron Devices, 2022). No measured shift was compared for Sm.", "limits": "There is no silicon channel, gate metal or fixed charge, and the layer was put at the interface by hand. The potentials have no explicit long-range electrostatics. PET-MAD's energies favour large dipoles more than r²SCAN's do, so it probably exaggerates differences between layers. The slab's free faces can set its gap. The melt's height is fixed by an assumed volume for each oxide, which the added thickness mostly repeats.", "note": "This is one small glass. Its step scatters from glass to glass by 0.6 to 1.2 V, depending on the layer, so only the mean of many is a prediction. A state's shares are as our DFT code divides it among the atoms, and another division would give other shares.", "caution": "Some of these results are doubtful; see the notes after them.", "zero_of_the_shifts": "The blank only adds HfO₂ to HfO₂, which should shift nothing, yet its vacuum step lies 0.26 ± 0.05 V from that of the stack with no layer, for an unknown cause. So the zero of these shifts is unsure by about that much, and those from the blank were mostly more negative than the measured ones.", "threshold_shift_of_all_cells_V": {"mean": -0.41, "standard_error": 0.08, "cells": 128, "mean_from_the_stack_with_no_layer": -0.145}, "r2SCAN": {"vacuum_step_hafnia_less_silica_eV": 0.453, "slab_gap_eV": 3.49, "highest_filled_state_shares": {"O": 0.96, "Si": 0.0, "Hf": 0.04, "Sm": 0.0, "Al": 0.0}, "lowest_empty_state_shares": {"O": 0.53, "Si": 0.04, "Hf": 0.05, "Sm": 0.38, "Al": 0.0}, "threshold_shift_V": -1.249, "largest_force_left_eV_per_angstrom": 0.09, "dopants": {"Al": {"effective_coordination_number": 3.93, "oxygen_bond_angstrom": 1.766, "share_of_its_oxygens_on_Si": 0.75, "share_of_its_oxygens_on_Hf": 0.25}, "Sm": {"effective_coordination_number": 5.11, "oxygen_bond_angstrom": 2.303, "share_of_its_oxygens_on_Si": 0.47, "share_of_its_oxygens_on_Hf": 0.72}}, "Si_O_Si_bridges": 40, "oxygens_on_one_Si": 17, "O_O_bonds": 0}, "structure_from_the_learned_potentials": {"cell_angstrom": [10.5, 10.5, 29.0], "elements": "O Si O O Si O O O Si O O O Si Si O O Si O O Si Si Si O O O O O O O Si Si O O Si O Si Si O Si O O O O O O O Si O O Si O Si O Si O Si O O O Si O O O Si O O Si Si O O O O O O Hf O O Hf O Hf O Hf O O Hf O O O O O O Hf O O Hf Hf O O Hf O Hf O O O O O O Hf Hf Hf O Hf O Hf Hf O Hf O O O O Hf O O O Hf Hf O O Hf O O O Hf O O Hf O O O Hf O O O O Sm Sm O O O O Al Al O O Sm O O O O Sm Sm Sm O", "tags": "11101001111001111000000001101101110011010000100011111010011010010000101122212222121121212211212111112211211111222112112211221221122212111222122111111111111111111111", "positions_angstrom": [[0.186, 5.383, 12.856], [1.358, 8.236, 11.397], [5.91, 6.081, 9.177], [5.727, 4.44, 7.296], [4.066, 7.795, 11.773], [9.86, 3.636, 5.896], [4.069, 10.345, 7.635], [7.626, 7.536, 10.375], [0.885, 1.456, 11.684], [7.064, 4.071, 9.809], [2.517, 7.321, 12.167], [3.89, 1.062, 5.293], [5.192, 7.603, 6.081], [5.672, 2.102, 10.956], [1.018, 4.944, 10.268], [3.173, 5.841, 9.14], [1.568, 6.118, 9.274], [2.062, 2.992, 5.645], [9.553, 6.292, 6.054], [6.739, 4.906, 8.454], [4.602, 10.347, 6.09], [10.162, 10.208, 6.522], [0.714, 2.523, 7.833], [4.682, 3.587, 5.208], [3.867, 2.398, 7.551], [7.968, 6.546, 13.25], [2.466, 1.278, 12.168], [0.279, 1.008, 5.725], [9.126, 2.495, 9.489], [8.426, 8.575, 9.425], [3.622, 2.554, 5.932], [2.445, 6.108, 14.77], [3.351, 0.648, 9.816], [7.718, 7.951, 14.123], [6.201, 0.14, 6.257], [4.479, 6.776, 8.924], [10.41, 5.809, 16.982], [0.743, 1.246, 10.121], [4.22, 1.172, 8.577], [1.133, 7.503, 9.999], [7.399, 4.626, 5.32], [4.439, 8.884, 5.383], [8.222, 4.952, 7.767], [5.248, 6.187, 5.286], [5.535, 1.773, 9.359], [1.017, 6.368, 7.762], [5.783, 4.693, 5.704], [9.318, 7.638, 8.39], [0.361, 7.33, 16.599], [1.114, 4.514, 11.858], [4.205, 9.333, 12.172], [3.402, 0.091, 11.356], [1.997, 9.658, 11.154], [8.778, 4.847, 6.221], [4.79, 1.051, 11.831], [7.301, 9.563, 6.76], [8.658, 9.953, 5.981], [5.129, 3.468, 11.653], [0.522, 3.002, 11.987], [10.303, 7.266, 7.146], [7.274, 1.91, 11.284], [10.142, 0.188, 8.076], [4.367, 7.405, 7.451], [8.155, 3.113, 10.619], [7.586, 9.566, 8.363], [0.325, 8.695, 6.492], [10.347, 1.604, 8.844], [0.586, 2.57, 6.217], [8.458, 4.171, 11.821], [6.732, 8.081, 6.358], [9.212, 9.562, 10.442], [4.416, 7.797, 10.186], [8.796, 9.554, 21.777], [5.296, 6.831, 21.976], [1.797, 8.306, 23.362], [5.161, 2.46, 19.188], [3.538, 1.91, 23.786], [0.043, 0.469, 22.256], [5.29, 4.302, 21.78], [0.043, 5.718, 22.263], [0.095, 5.691, 20.189], [5.298, 8.305, 23.367], [1.253, 5.109, 17.65], [7.763, 10.057, 16.006], [7.044, 0.467, 22.263], [6.947, 2.211, 16.513], [7.042, 1.907, 23.791], [4.249, 4.296, 14.438], [0.046, 9.601, 23.729], [1.794, 6.831, 21.974], [9.185, 2.464, 14.287], [8.81, 4.69, 19.614], [1.793, 1.582, 21.97], [1.906, 0.299, 17.931], [8.79, 3.054, 23.367], [9.513, 9.031, 16.757], [7.892, 8.619, 18.203], [9.094, 5.581, 17.841], [3.911, 2.622, 13.212], [5.506, 4.876, 17.514], [1.791, 3.053, 23.363], [7.05, 9.601, 23.74], [5.326, 0.178, 17.718], [8.039, 9.335, 13.219], [3.546, 7.161, 23.786], [7.114, 4.282, 14.665], [3.897, 2.716, 16.715], [5.461, 4.443, 19.468], [6.919, 1.5, 18.448], [1.655, 4.474, 19.645], [0.043, 1.906, 23.787], [3.544, 5.718, 22.261], [8.795, 6.832, 21.975], [8.861, 4.472, 13.924], [0.385, 1.642, 18.446], [8.793, 1.584, 21.974], [8.847, 9.719, 19.655], [8.997, 0.716, 18.167], [3.548, 9.604, 23.738], [0.048, 7.159, 23.79], [3.553, 5.248, 19.954], [3.685, 1.292, 18.373], [5.302, 9.552, 21.781], [5.294, 1.58, 21.977], [7.198, 0.327, 20.082], [8.797, 8.305, 23.364], [7.043, 5.717, 22.264], [10.39, 8.813, 18.629], [7.011, 5.61, 20.127], [3.543, 0.468, 22.26], [7.034, 4.35, 23.741], [1.8, 9.552, 21.777], [3.433, 0.259, 20.087], [5.29, 3.055, 23.366], [7.486, 3.28, 19.123], [0.131, 0.33, 20.152], [0.381, 1.512, 14.849], [8.785, 4.304, 21.783], [7.048, 7.157, 23.792], [1.791, 4.302, 21.78], [5.63, 3.619, 15.957], [0.036, 4.349, 23.737], [3.539, 4.352, 23.738], [5.335, 1.916, 14.35], [2.667, 4.483, 12.382], [1.789, 9.368, 19.595], [2.305, 3.96, 16.001], [0.115, 10.21, 15.554], [2.222, 2.708, 18.919], [10.396, 0.569, 12.632], [0.138, 8.313, 12.459], [3.522, 5.626, 13.497], [9.413, 9.601, 12.154], [10.311, 3.26, 19.451], [4.826, 6.574, 12.547], [0.553, 7.027, 14.354], [6.303, 8.008, 14.873], [2.115, 2.429, 14.379], [0.528, 2.453, 16.562], [8.974, 7.814, 15.161], [6.247, 8.874, 16.883], [7.339, 1.121, 14.632], [6.865, 5.925, 11.491], [10.184, 5.138, 15.445]]}, "structure_after_r2SCAN": {"cell_angstrom": [10.5, 10.5, 29.0], "elements": "O Si O O Si O O O Si O O O Si Si O O Si O O Si Si Si O O O O O O O Si Si O O Si O Si Si O Si O O O O O O O Si O O Si O Si O Si O Si O O O Si O O O Si O O Si Si O O O O O O Hf O O Hf O Hf O Hf O O Hf O O O O O O Hf O O Hf Hf O O Hf O Hf O O O O O O Hf Hf Hf O Hf O Hf Hf O Hf O O O O Hf O O O Hf Hf O O Hf O O O Hf O O Hf O O O Hf O O O O Sm Sm O O O O Al Al O O Sm O O O O Sm Sm Sm O", "tags": "11101001111001111000000001101101110011010000100011111010011010010000101122212222121121212211212111112211211111222112112211221221122212111222122111111111111111111111", "positions_angstrom": [[0.311, 5.489, 12.822], [1.388, 8.317, 11.32], [5.908, 6.08, 9.171], [5.727, 4.44, 7.296], [4.08, 7.88, 11.752], [9.86, 3.636, 5.896], [4.069, 10.345, 7.635], [7.613, 7.565, 10.362], [0.932, 1.527, 11.668], [7.096, 4.064, 9.79], [2.526, 7.439, 12.162], [3.89, 1.062, 5.293], [5.192, 7.603, 6.081], [5.72, 2.153, 10.903], [1.047, 4.984, 10.249], [3.195, 5.816, 9.108], [1.602, 6.135, 9.252], [2.062, 2.992, 5.645], [9.553, 6.292, 6.054], [6.739, 4.906, 8.454], [4.602, 10.347, 6.09], [10.162, 10.208, 6.522], [0.714, 2.523, 7.833], [4.682, 3.587, 5.208], [3.867, 2.398, 7.551], [8.194, 6.72, 13.233], [2.497, 1.316, 12.19], [0.279, 1.008, 5.725], [9.122, 2.485, 9.455], [8.422, 8.584, 9.42], [3.622, 2.554, 5.932], [2.622, 6.207, 14.789], [3.339, 0.73, 9.812], [7.873, 8.091, 14.12], [6.201, 0.14, 6.257], [4.479, 6.776, 8.924], [10.6, 6.08, 16.958], [0.776, 1.307, 10.107], [4.22, 1.172, 8.577], [1.23, 7.556, 9.933], [7.399, 4.626, 5.32], [4.439, 8.884, 5.383], [8.222, 4.952, 7.767], [5.248, 6.187, 5.286], [5.573, 1.749, 9.318], [1.017, 6.368, 7.762], [5.783, 4.693, 5.704], [9.318, 7.638, 8.39], [0.558, 7.592, 16.561], [1.22, 4.594, 11.839], [4.246, 9.416, 12.135], [3.429, 0.169, 11.351], [2.033, 9.734, 11.108], [8.778, 4.847, 6.221], [4.816, 1.135, 11.787], [7.301, 9.563, 6.76], [8.658, 9.953, 5.981], [5.206, 3.548, 11.564], [0.654, 3.079, 11.989], [10.303, 7.266, 7.146], [7.313, 1.944, 11.276], [10.142, 0.188, 8.076], [4.367, 7.405, 7.451], [8.208, 3.141, 10.611], [7.586, 9.566, 8.363], [0.325, 8.695, 6.492], [10.347, 1.604, 8.844], [0.586, 2.57, 6.217], [8.596, 4.188, 11.778], [6.732, 8.081, 6.358], [9.206, 9.622, 10.381], [4.389, 7.823, 10.159], [9.122, 9.884, 21.721], [5.622, 7.162, 21.92], [2.123, 8.636, 23.306], [5.456, 2.74, 19.121], [3.864, 2.24, 23.73], [0.369, 0.799, 22.2], [5.615, 4.632, 21.724], [0.369, 6.048, 22.207], [0.405, 5.99, 20.129], [5.624, 8.635, 23.311], [1.443, 5.435, 17.651], [7.94, 10.239, 16.01], [7.37, 0.798, 22.207], [7.22, 2.459, 16.403], [7.368, 2.237, 23.735], [4.453, 4.407, 14.338], [0.372, 9.931, 23.673], [2.12, 7.161, 21.918], [9.417, 2.664, 14.268], [9.108, 4.942, 19.591], [2.119, 1.912, 21.914], [2.197, 0.588, 17.863], [9.116, 3.384, 23.311], [9.709, 9.28, 16.729], [8.161, 8.878, 18.228], [9.294, 5.885, 17.833], [4.036, 2.71, 13.206], [5.736, 5.092, 17.419], [2.117, 3.383, 23.307], [7.375, 9.931, 23.683], [5.601, 0.432, 17.693], [8.124, 9.479, 13.197], [3.872, 7.491, 23.73], [7.254, 4.467, 14.422], [4.269, 2.831, 16.588], [5.782, 4.704, 19.406], [7.207, 1.769, 18.352], [1.944, 4.758, 19.604], [0.369, 2.236, 23.731], [3.87, 6.048, 22.205], [9.121, 7.162, 21.919], [9.091, 4.624, 13.908], [0.666, 1.89, 18.428], [9.119, 1.914, 21.918], [9.136, 10.014, 19.622], [9.295, 0.972, 18.071], [3.874, 9.934, 23.682], [0.373, 7.489, 23.734], [3.867, 5.522, 19.869], [3.99, 1.571, 18.302], [5.627, 9.882, 21.725], [5.62, 1.91, 21.921], [7.526, 0.667, 20.022], [9.123, 8.635, 23.308], [7.369, 6.047, 22.208], [10.653, 9.124, 18.554], [7.323, 5.885, 20.069], [3.869, 0.798, 22.204], [7.36, 4.68, 23.685], [2.126, 9.883, 21.72], [3.716, 0.607, 20.038], [5.616, 3.386, 23.31], [7.785, 3.555, 19.03], [0.434, 0.613, 20.094], [0.58, 1.692, 14.846], [9.111, 4.634, 21.727], [7.374, 7.488, 23.736], [2.117, 4.632, 21.724], [5.895, 3.831, 15.86], [0.362, 4.68, 23.681], [3.865, 4.683, 23.682], [5.5, 2.026, 14.254], [2.774, 4.601, 12.338], [2.134, 9.547, 19.53], [2.54, 4.108, 16.128], [0.337, 10.357, 15.436], [2.515, 3.1, 18.593], [10.388, 0.673, 12.567], [0.141, 8.407, 12.325], [3.627, 5.702, 13.49], [9.447, 9.704, 12.079], [10.651, 3.515, 19.469], [4.852, 6.698, 12.552], [0.751, 7.278, 14.305], [6.448, 8.138, 14.841], [2.315, 2.556, 14.385], [0.666, 2.66, 16.518], [9.11, 8.023, 15.177], [6.406, 8.977, 16.939], [7.55, 1.226, 14.471], [6.896, 5.906, 11.602], [10.327, 5.37, 15.448]]}, "notes_on_the_results": {"known_limit": "Where our DFT code holds a lanthanide's 4f shell in the core, it uses pslibrary's PAW files with an added f projector. That projector was set by agreement with VASP, so a repeat in VASP isn't wholly independent. "}, "run_times": ["melt and quench of 2 cells with the learned potential PET-MAD, 64 runs (164 atoms): 2,030 to 4,439 s each on 4 vCPUs (AMD EPYC, Intel Xeon).", "r²SCAN relaxation in our DFT code, 128 runs (164 atoms): 111 to 1,265 s each on 16 vCPUs (AMD EPYC, Intel Xeon).", "HSE06 single point in our DFT code, 4 runs (164 atoms): 467 to 897 s each on 16 vCPUs (AMD EPYC, Intel Xeon)."]}